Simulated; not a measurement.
{"material": "amorphous SiO₂/largely crystalline HfO₂ with an oxide layer of 75% Ga and 25% Tl", "family": "dipole layers between amorphous silica and largely crystalline hafnia", "design": {"dopant": "Tl", "codopant": "Ga", "share": 75}, "added_cations_1e14_per_cm2": {"Ga": 5.44, "Tl": 1.81}, "method": "Learned potentials made this structure. NEP89 quenched the two films, and PET-MAD relaxed them, and then, with every mass set to 25 u, melted the middle of the stack at 5000 K, held it at 3200 K for 4.5 ps, cooled it to 1400 K in 9 ps and then to 100 K, and relaxed it. r²SCAN at 500 eV (PAW, Γ point, dipole correction) then relaxed it for up to 12 steps, towards 0.12 eV/Å. Atoms tagged 0 stayed where the potentials put them, and those tagged 2 moved as one body. The undoped stacks' and crystalline oxides' values were calculated beforehand in the DFT code, with the same PAW files. A threshold shift is the vacuum step of a blank, which is the same stack with a layer of HfO₂, less this stack's.", "check_against_measurements": "This method missed its check: for six elements, differences between mean shifts were 0.32 V off, where 0.25 was allowed and predicting no change gives 0.44. That supports a large change's direction, and not its size. The other quantities are unchecked. No measured shift was compared for Ga. No measured shift was compared for Tl.", "limits": "There is no silicon channel, gate metal or fixed charge, and the layer was put at the interface by hand. The potentials have no explicit long-range electrostatics. PET-MAD's energies favour large dipoles more than r²SCAN's do, so it probably exaggerates differences between layers. The slab's free faces can set its gap. The melt's height is fixed by an assumed volume for each oxide, which the added thickness mostly repeats.", "note": "This is one small glass. Its step scatters from glass to glass by 0.6 to 1.2 V, depending on the layer, so only the mean of many is a prediction. A state's shares are as the DFT code divides it among the atoms, and another division would give other shares.", "zero_of_the_shifts": "The blank only adds HfO₂ to HfO₂, which should shift nothing, yet its vacuum step lies 0.26 ± 0.05 V from that of the stack with no layer, for an unknown cause. So the zero of these shifts is unsure by about that much, and those from the blank were mostly more negative than the measured ones.", "threshold_shift_of_all_cells_V": {"mean": -0.435, "standard_error": 0.077, "cells": 125, "mean_from_the_stack_with_no_layer": -0.174}, "r2SCAN": {"vacuum_step_hafnia_less_silica_eV": -2.307, "slab_gap_eV": 1.803, "highest_filled_state_shares": {"O": 0.95, "Si": 0.04, "Hf": 0.0, "Tl": 0.0, "Ga": 0.0}, "lowest_empty_state_shares": {"O": 0.52, "Si": 0.02, "Hf": 0.18, "Tl": 0.03, "Ga": 0.25}, "threshold_shift_V": 0.814, "largest_force_left_eV_per_angstrom": 1.436, "dopants": {"Ga": {"effective_coordination_number": 4.28, "oxygen_bond_angstrom": 1.879, "share_of_its_oxygens_on_Si": 0.33, "share_of_its_oxygens_on_Hf": 0.56}, "Tl": {"effective_coordination_number": 4.46, "oxygen_bond_angstrom": 2.778, "share_of_its_oxygens_on_Si": 0.8, "share_of_its_oxygens_on_Hf": 0.1}}, "Si_O_Si_bridges": 43, "oxygens_on_one_Si": 10, "O_O_bonds": 0}, "HSE06_on_that_structure": {"vacuum_step_hafnia_less_silica_eV": -2.431, "slab_gap_eV": 2.902}, "structure_from_the_learned_potentials": {"cell_angstrom": [10.5, 10.5, 29.0], "elements": "O Si Si O O Si Si O O Si O O Si O O O O O Si O O O O O O O O O Si O O Si O O O Si Si O O O Si O O O Si O O Si O O Si Si Si O Si O O O O Si O O Si Si Si O Si Si O O O O Hf Hf O Hf Hf O O O Hf Hf O O O O O O O O O O Hf O O O Hf Hf Hf O O O O O O Hf O Hf O O O O O O O O O Hf Hf Hf O O O Hf O O O Hf O O Hf Hf Hf O O Hf O O Hf O O Hf O Hf Tl O Ga O O O Tl Ga O Ga Ga O O Ga O O Ga O", "tags": "100010111110100100110000101010101110111100001000010111000110101000100110121112112212122212122221121221112221121211222221211111121211212222111122111111111111111111", "positions_angstrom": [[10.257, 0.163, 10.111], [2.773, 7.508, 6.334], [5.548, 6.995, 7.138], [3.584, 1.217, 8.079], [7.084, 1.825, 11.834], [3.217, 6.475, 8.844], [9.932, 4.257, 10.616], [7.938, 9.75, 14.391], [5.224, 0.85, 10.274], [2.978, 9.263, 13.88], [7.806, 2.578, 9.496], [2.497, 7.604, 7.933], [2.512, 1.638, 12.979], [8.548, 8.969, 6.176], [0.393, 4.509, 6.912], [4.006, 2.16, 12.578], [6.854, 7.806, 7.65], [10.115, 5.268, 9.275], [3.761, 0.985, 9.632], [2.809, 8.809, 12.318], [9.142, 8.653, 8.746], [6.147, 5.694, 6.376], [2.276, 0.732, 5.946], [8.913, 0.657, 7.713], [8.024, 2.45, 14.484], [10.33, 0.14, 5.568], [2.706, 0.38, 14.009], [8.212, 4.478, 7.619], [0.076, 1.224, 11.289], [4.796, 1.503, 5.796], [8.344, 4.307, 11.194], [2.027, 4.667, 6.866], [3.196, 7.194, 10.331], [9.762, 0.987, 12.649], [3.101, 10.011, 9.991], [0.05, 9.358, 9.166], [4.125, 3.255, 11.354], [1.971, 8.428, 14.809], [6.163, 9.815, 12.241], [10.336, 2.681, 10.547], [6.69, 4.342, 7.077], [7.545, 0.778, 5.452], [4.416, 7.71, 6.181], [2.776, 3.269, 6.456], [6.505, 0.44, 11.156], [5.593, 3.934, 8.219], [2.401, 5.958, 5.898], [9.656, 5.201, 7.728], [9.346, 6.672, 7.117], [3.34, 2.48, 10.166], [8.824, 0.057, 6.181], [6.583, 2.374, 15.267], [2.51, 8.673, 10.711], [0.979, 8.466, 10.186], [1.202, 10.078, 6.274], [2.55, 5.073, 8.354], [4.798, 6.534, 8.498], [8.73, 7.987, 17.39], [3.165, 4.513, 11.788], [6.364, 1.635, 6.209], [5.665, 3.799, 11.087], [6.475, 1.238, 7.792], [7.184, 3.156, 10.884], [3.366, 1.736, 6.563], [7.773, 1.135, 8.775], [0.888, 9.844, 7.864], [1.766, 4.494, 12.662], [8.456, 7.984, 7.442], [6.737, 3.186, 5.964], [1.711, 3.015, 13.42], [7.545, 0.023, 9.964], [1.851, 8.677, 5.68], [6.158, 0.74, 18.044], [4.616, 2.302, 23.122], [1.228, 2.005, 17.811], [8.075, 3.57, 19.45], [1.136, 8.566, 19.405], [2.865, 1.154, 23.546], [2.851, 7.411, 19.749], [5.784, 3.799, 15.092], [2.863, 10.22, 22.019], [6.368, 10.218, 22.017], [1.729, 5.667, 13.739], [4.616, 3.555, 21.54], [4.783, 4.857, 17.943], [6.368, 8.846, 23.487], [9.866, 8.845, 23.498], [8.127, 8.807, 21.535], [1.259, 9.97, 17.928], [2.863, 6.407, 23.547], [6.988, 2.084, 16.814], [4.616, 0.831, 21.731], [9.863, 4.965, 22.023], [8.115, 6.083, 21.727], [6.367, 1.154, 23.545], [2.845, 9.952, 19.932], [4.639, 3.344, 19.438], [4.615, 7.553, 23.119], [2.85, 6.015, 18.26], [1.107, 8.807, 21.535], [8.118, 3.557, 21.538], [9.875, 7.439, 19.541], [6.332, 4.752, 19.901], [6.324, 9.929, 19.841], [1.115, 0.834, 21.73], [2.862, 4.966, 22.025], [4.614, 6.08, 21.732], [1.035, 3.378, 19.383], [4.136, 7.595, 17.648], [6.367, 3.595, 23.493], [1.273, 7.268, 17.636], [8.118, 0.834, 21.727], [6.047, 6.456, 16.215], [9.613, 2.285, 19.1], [1.114, 3.556, 21.543], [2.861, 8.846, 23.487], [6.365, 6.405, 23.546], [8.118, 2.301, 23.12], [6.365, 4.967, 22.022], [1.485, 6.616, 15.424], [4.616, 8.806, 21.535], [1.088, 4.831, 18.012], [2.921, 4.69, 19.833], [9.897, 6.139, 17.935], [6.468, 2.226, 19.472], [9.955, 9.992, 19.793], [2.818, 2.22, 19.82], [8.117, 7.553, 23.118], [6.368, 9.487, 16.447], [9.861, 3.593, 23.497], [8.184, 8.757, 19.333], [2.84, 0.836, 18.387], [1.112, 7.554, 23.12], [4.437, 2.05, 17.868], [9.862, 6.401, 23.547], [9.866, 10.215, 22.02], [9.865, 1.15, 23.548], [1.113, 6.082, 21.731], [4.59, 8.631, 19.41], [1.649, 1.07, 11.724], [10.151, 6.067, 15.902], [10.122, 0.672, 17.937], [2.865, 3.596, 23.498], [1.114, 2.3, 23.125], [8.309, 5.163, 14.327], [9.846, 4.698, 19.881], [4.856, 5.0, 16.026], [3.117, 5.636, 16.117], [5.652, 1.184, 14.708], [9.63, 0.312, 15.974], [6.185, 7.007, 10.727], [8.248, 9.39, 16.246], [8.07, 5.058, 17.958], [6.1, 10.065, 14.083], [8.963, 0.87, 14.253], [4.446, 10.083, 18.0], [6.442, 7.52, 19.126], [5.166, 8.132, 16.233], [0.454, 4.826, 11.739], [8.133, 10.416, 18.072], [6.417, 5.928, 18.213], [4.534, 8.912, 14.504]]}, "structure_after_r2SCAN": {"cell_angstrom": [10.5, 10.5, 29.0], "elements": "O Si Si O O Si Si O O Si O O Si O O O O O Si O O O O O O O O O Si O O Si O O O Si Si O O O Si O O O Si O O Si O O Si Si Si O Si O O O O Si O O Si Si Si O Si Si O O O O Hf Hf O Hf Hf O O O Hf Hf O O O O O O O O O O Hf O O O Hf Hf Hf O O O O O O Hf O Hf O O O O O O O O O Hf Hf Hf O O O Hf O O O Hf O O Hf Hf Hf O O Hf O O Hf O O Hf O Hf Tl O Ga O O O Tl Ga O Ga Ga O O Ga O O Ga O", "tags": "100010111110100100110000101010101110111100001000010111000110101000100110121112112212122212122221121221112221121211222221211111121211212222111122111111111111111111", "positions_angstrom": [[10.289, 0.171, 10.103], [2.773, 7.508, 6.334], [5.548, 6.995, 7.138], [3.584, 1.217, 8.079], [7.193, 1.674, 11.916], [3.217, 6.475, 8.844], [10.079, 4.218, 10.545], [8.178, 10.091, 14.048], [5.254, 0.788, 10.305], [2.901, 9.396, 13.765], [7.89, 2.533, 9.555], [2.497, 7.604, 7.933], [2.576, 1.734, 12.904], [8.548, 8.969, 6.176], [0.393, 4.509, 6.912], [4.126, 2.162, 12.591], [6.854, 7.806, 7.65], [10.115, 5.268, 9.275], [3.813, 0.957, 9.618], [2.766, 8.912, 12.233], [9.142, 8.653, 8.746], [6.147, 5.694, 6.376], [2.276, 0.732, 5.946], [8.913, 0.657, 7.713], [8.18, 2.784, 14.37], [10.33, 0.14, 5.568], [2.654, 0.512, 13.966], [8.212, 4.478, 7.619], [0.241, 1.352, 11.093], [4.796, 1.503, 5.796], [8.573, 4.114, 11.303], [2.027, 4.667, 6.866], [3.159, 7.163, 10.328], [9.913, 1.476, 12.45], [3.127, 9.984, 9.904], [0.05, 9.358, 9.166], [4.288, 3.221, 11.34], [1.794, 8.623, 14.635], [6.075, 9.88, 12.376], [10.587, 2.719, 10.196], [6.69, 4.342, 7.077], [7.545, 0.778, 5.452], [4.416, 7.71, 6.181], [2.776, 3.269, 6.456], [6.525, 0.345, 11.177], [5.593, 3.934, 8.219], [2.401, 5.958, 5.898], [9.656, 5.201, 7.728], [9.346, 6.672, 7.117], [3.49, 2.484, 10.152], [8.824, 0.057, 6.181], [6.864, 2.757, 15.307], [2.524, 8.663, 10.646], [0.975, 8.466, 10.168], [1.202, 10.078, 6.274], [2.55, 5.073, 8.354], [4.798, 6.534, 8.498], [8.91, 8.25, 17.026], [3.387, 4.532, 11.724], [6.364, 1.635, 6.209], [5.866, 3.675, 11.175], [6.475, 1.238, 7.792], [7.38, 3.008, 11.009], [3.366, 1.736, 6.563], [7.773, 1.135, 8.775], [0.888, 9.844, 7.864], [1.949, 4.573, 12.518], [8.456, 7.984, 7.442], [6.737, 3.186, 5.964], [1.851, 3.138, 13.348], [7.553, -0.002, 9.955], [1.851, 8.677, 5.68], [6.254, 1.083, 17.625], [4.668, 2.564, 22.679], [1.296, 2.253, 17.391], [8.066, 3.743, 18.896], [1.188, 8.806, 18.986], [2.917, 1.416, 23.104], [2.904, 7.684, 19.382], [5.838, 3.939, 14.848], [2.914, 10.482, 21.576], [6.42, 10.48, 21.574], [1.874, 5.835, 13.478], [4.667, 3.817, 21.098], [4.794, 5.088, 17.598], [6.42, 9.108, 23.044], [9.918, 9.107, 23.056], [8.178, 9.069, 21.093], [1.337, 10.216, 17.531], [2.915, 6.669, 23.105], [7.328, 2.855, 16.91], [4.668, 1.093, 21.289], [9.915, 5.227, 21.58], [8.167, 6.345, 21.285], [6.418, 1.416, 23.102], [2.956, 10.228, 19.473], [4.674, 3.571, 19.04], [4.667, 7.815, 22.676], [2.904, 6.262, 17.92], [1.159, 9.069, 21.093], [8.17, 3.819, 21.096], [9.921, 7.691, 19.199], [6.401, 4.993, 19.458], [6.391, 10.209, 19.38], [1.166, 1.096, 21.287], [2.914, 5.228, 21.583], [4.666, 6.342, 21.29], [1.077, 3.614, 18.957], [4.21, 7.804, 17.32], [6.419, 3.857, 23.051], [1.313, 7.488, 17.3], [8.169, 1.096, 21.284], [6.075, 6.551, 15.855], [9.699, 2.525, 18.748], [1.166, 3.818, 21.1], [2.913, 9.108, 23.044], [6.417, 6.667, 23.103], [8.169, 2.563, 22.678], [6.417, 5.229, 21.58], [1.48, 6.762, 15.126], [4.668, 9.068, 21.093], [1.169, 5.058, 17.589], [2.951, 4.931, 19.451], [9.947, 6.353, 17.614], [6.426, 2.414, 19.207], [9.98, 10.251, 19.35], [2.882, 2.452, 19.37], [8.169, 7.815, 22.676], [6.546, 9.371, 15.799], [9.913, 3.855, 23.054], [8.242, 9.01, 18.9], [2.929, 1.088, 17.912], [1.164, 7.816, 22.677], [4.521, 2.34, 17.42], [9.914, 6.663, 23.105], [9.917, 10.477, 21.578], [9.917, 1.412, 23.105], [1.165, 6.344, 21.289], [4.662, 8.928, 18.975], [1.784, 1.16, 11.604], [10.146, 6.228, 15.559], [10.215, 0.941, 17.559], [2.917, 3.858, 23.055], [1.166, 2.562, 22.682], [8.24, 5.649, 14.037], [9.883, 4.946, 19.409], [4.847, 5.146, 15.694], [3.168, 5.868, 15.796], [6.099, 1.29, 15.274], [9.835, 0.618, 15.622], [6.709, 5.905, 10.037], [8.464, 9.598, 15.837], [8.119, 5.367, 17.556], [6.243, 10.226, 14.186], [9.1, 1.226, 13.992], [4.594, 10.343, 17.508], [6.521, 7.784, 18.693], [5.167, 8.184, 15.837], [0.638, 4.797, 11.6], [8.149, 10.655, 17.539], [6.452, 6.169, 17.819], [4.404, 9.077, 14.391]]}, "run_times": ["melt and quench of 2 cells with the learned potential PET-MAD, 64 runs (162 atoms): 3,101 to 7,456 s each on 4 vCPUs (AMD EPYC, Intel Xeon).", "r²SCAN relaxation, 126 runs (162 atoms): 112 to 1,014 s each on 16 vCPUs (AMD EPYC, Intel Xeon).", "HSE06 single point, 4 runs (162 atoms): 435 to 557 s each on 16 vCPUs (AMD EPYC)."]}